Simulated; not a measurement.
{"formula": "Ca4SbPO", "space_group": "I4mm", "property": "lattice thermal conductivity", "of": {"temperature_K": 600}, "method": {"name": "the phonons' Boltzmann equation with three-phonon, four-phonon and isotope scattering, and wave-like tunnelling between branches, on forces from r²SCAN", "program": "The DFT code, phono3py 4.13 and FourPhonon 1.3, with our own scripts for the force constants", "known_error": "In our tests near 300 K, some in PBEsol, crystals that were too anharmonic for this method or had imaginary modes came out at 0.3 to 4 times the measured value."}, "notes": ["Sb and P are ordered here on sites with like surroundings, over which a real sample may mix them at random. The conductivity is the ordered model's. Scattering by disorder is left out, so the disordered alloy's may be several times lower, above all where it mixes unlike masses.", "An element's sites are numbered in the order in which the structure lists them.", "Wavevectors q are in the reciprocal axes of the conventional cell.", "The values leave out spin–orbit coupling.", "The remaining notes are on the crystal's structure and ground state.", "The gap in r²SCAN is typically 20 to 30% too narrow, by our tests.", "With spin–orbit coupling a gap in r²SCAN is usually too narrow, so it needn't be nearer the real one than the gap without."], "caution": "Some of these results are doubtful; see the notes after them.", "values": {"conductivity_W_per_m_K": null}, "structure": {"cell": {"a": 4.565, "c": 16.026}, "sites": [["Ca", "2a", 0, 0, 0], ["Ca", "2a", 0, 0, 0.3506], ["Ca", "4b", 0, 0.5, 0.1572], ["Sb", "2a", 0, 0, 0.8033], ["P", "2a", 0, 0, 0.5309], ["O", "2a", 0, 0, 0.1444]], "relaxed_in": "r²SCAN", "starting_structure": "a calculated one from the Open Quantum Materials Database"}, "ground_state": {"method": "r²SCAN", "program": "dft", "energy_above_hull_meV_per_atom": 5, "magnetic_order": "none"}, "notes_on_the_results": {"notes": ["The conductivity isn't settled, since at 600 K the calculated widths of its phonons are on average 9.2% of their frequencies, and we trust this perturbation theory only up to 8%. Without four-phonon scattering, whose calculated rates are unsure once they are so high, the mean width would be 5.0%. The fitted force constants give no imaginary phonon.", "The solution itself came to 1.43 W/(m K), as a mean over directions. That and the figures below may be far off, and count as no values. In our tests, crystals that were too anharmonic mostly came out at 0.4 to 0.9 times their measured conductivities, but CuI at 4 times. The force constants were fitted to the forces in 148 randomly displaced supercells, with Born charges found by perturbation theory with r²SCAN.", "By direction, the solution came to 1.53 W/(m K) in the plane of a and b, and 1.23 along c.", "The heat capacity is 1.70 MJ/(m³ K). In displacements as large as classical thermal motion's, the cubic forces are 23% of the harmonic ones. The strongest bonds set that figure, which says little of a loosely held atom. Over all the modes, most of which carry little heat, the phonons' widths are on average 9.2% of their frequencies, and would be 5.0% without four-phonon scattering. Four-phonon collisions make 22% of the scattering of those that carry the heat.", "Half of the heat is carried by phonons below 52 cm⁻¹, and nine tenths below 281, in a spectrum that reaches 461. Half is carried by free paths of over 13 nm, in modes that hold 0.74% of the heat capacity. Half is carried by phonons that are faster than 3.1 km/s, and half by those that live longer than 3.8 ps. These medians follow whichever modes still carry the heat, so more scattering can raise them.", "By frequency, in steps of 50 cm⁻¹ from zero, the shares of the heat are 45, 25, 7, 5, 6, 4 and 4%, with 4% above 350. By branch, counted from the lowest at each wavevector, the first 6 carry 24, 22, 24, 1, 2 and 2%, and the other 15 together 26%.", "These are the 8 modes with the largest shares of the heat on this mesh of 1,350 wavevectors, each with its number of equivalent wavevectors, its frequency, speed and lifetime, and their joint share: branch 1 at q = (1/15, 0, 0), ×4, 16 cm⁻¹, 3.4 km/s, 42 ps, 4.8%; branch 3 at q = (1/15, 0, 1/3), ×8, 46 cm⁻¹, 5.2 km/s, 7.0 ps, 4.3%; branch 3 at q = (1/15, 0, 0), ×4, 29 cm⁻¹, 5.7 km/s, 11 ps, 3.5%; branch 3 at q = (0, 0, 1/3), ×2, 38 cm⁻¹, 5.4 km/s, 13 ps, 3.0%; branch 1 at q = (1/15, 0, 1/3), ×8, 28 cm⁻¹, 3.2 km/s, 10 ps, 2.5%; branch 3 at q = (1/15, 1/15, 1/3), ×8, 52 cm⁻¹, 5.0 km/s, 5.1 ps, 2.4%; branch 2 at q = (0, 0, 1/3), ×2, 23 cm⁻¹, 3.2 km/s, 29 ps, 2.2%; branch 1 at q = (0, 0, 1/3), ×2, 23 cm⁻¹, 3.2 km/s, 29 ps, 2.2%. The modes nearest Γ also stand for the longer waves that the mesh misses, so their shares, and those of the lowest frequencies, depend on the mesh. The four-phonon rates are sampled at random, so the lifetime and share of a mode that is scattered mostly that way can be far off.", "It would be 27% higher without four-phonon scattering, the same with one isotope of each element, and the same by relaxation times, which treat every collision as resisting the flow. Tunnelling between modes gives 20% of it, or 0.29 W/(m K), which is left out of the shares of the heat above. Our own correction for the longest sound waves, which phono3py's mesh samples poorly, gives 11% of the conductivity. In grains of 100 nm, whose walls scatter every phonon, it is 1.21 W/(m K), or 85% as much. That includes 0.29 W/(m K) of tunnelling, which was calculated again with the walls' scattering added to the modes' widths. Of the heat in those grains, tunnelling aside, half is carried below 64 cm⁻¹ and nine tenths below 299, and the lowest three branches carry 62%. With tunnelling, the conductivity within such a grain is 1.32 W/(m K) along a, 1.32 along b and 0.97 along c. Tunnelling isn't calculated again for the mean values without four-phonon scattering and with one isotope of each element, but is held at 0.29 W/(m K).", "By the fitted force constants, the lowest optical mode at Γ is 96 cm⁻¹, moving the atoms mostly perpendicular to c, with 58% of its kinetic energy on Ca (53% on Ca1) and 40% on Sb; and the lowest mode of the waves that double the cell, at the zone-boundary point q = (0, 0, 1), is 53 cm⁻¹, moving the atoms mostly perpendicular to c, with 55% of its kinetic energy on Sb and 35% on Ca (25% on Ca3). A mode can be low because its atoms are heavy, so these shares needn't show which atom is held most loosely.", "At 600 K its phonons are strongly damped. Heat then also shifts their frequencies, which is left out, and can change the value by a third or more.", "A separate calculation of its harmonic spectrum, by frozen waves, found no imaginary mode at its own wavevectors."]}, "run_times": {"this_property": ["Drawing of randomly displaced supercells: 1 s on 4 vCPUs (AMD EPYC).", "r²SCAN single point, 142 runs: from 12 s (21 atoms, 12 k-points) to 33 s (35 atoms, 8 k-points) on 4 vCPUs (AMD EPYC), summing to 48 min.", "r²SCAN single point, 10 runs: from 10 s (35 atoms, 12 k-points) to 24 s (35 atoms, 3×3×3 k-mesh) on 16 vCPUs (AMD EPYC), summing to 2.3 min.", "r²SCAN DFPT permittivity and Born charges with their ground state (7 atoms, 100 k-points, 1,600-point k-mesh for the density and further k-points of its own for the field's response): 2.4 min on 4 vCPUs (AMD EPYC).", "phono3py and FourPhonon, phonon Boltzmann transport with three-phonon scattering and randomly sampled four-phonon processes, after a fit of force constants to given forces (7 atoms, 1,350 three-phonon q-points): 2.8 min on 16 vCPUs (AMD EPYC).", "Together these used 4.7 vCPU-hours."]}}